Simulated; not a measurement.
{"formula": "Ti2AuIn", "space_group": "P4/mmm", "property": "magnetic ordering temperature, exchange couplings and magnons", "method": {"name": "r²SCAN linear response, with a classical Monte Carlo", "program": "The DFT code and UppASD 6.0.2"}, "notes": ["The spins are turned slightly, with all the electrons free to relax, and the energy is mapped on E = −Σ J e·e over pairs of unit vectors, so a positive J favours parallel spins.", "The Curie–Weiss temperature is much rougher than an ordering temperature, and can have the wrong sign where couplings compete.", "A coupling's neighbours are the number of such pairs that an atom of its first site has, on average.", "The values leave out spin–orbit coupling.", "The remaining notes are on the crystal's structure and ground state.", "r²SCAN can give a metal moments that are too large, or that the real one lacks, and can choose the wrong order."], "caution": "Some of these results are doubtful; see the notes after them.", "structure": {"cell": {"a": 2.954, "c": 8.297}, "sites": [["Ti", "2g", 0, 0, 0.2326], ["Au", "1c", 0.5, 0.5, 0], ["In", "1d", 0.5, 0.5, 0.5]], "relaxed_in": "r²SCAN", "starting_structure": "a calculated one from the Alexandria database"}, "values": {"neel_temperature_K": 180, "mean_field_temperature_K": 329, "curie_weiss_temperature_K": 249, "model_keeps_the_order": true, "magnon_bandwidth_meV": 439, "mean_spins_with_what_they_induce_μB": {"Ti": 1.03}, "chief_couplings": [{"pair": "Ti–Ti", "distance_Å": 2.95, "neighbours": 4, "spins": "parallel", "J_meV": 24.1}, {"pair": "Ti–Ti", "distance_Å": 3.86, "neighbours": 1, "spins": "parallel", "J_meV": 7.8}, {"pair": "Ti–Ti", "distance_Å": 4.18, "neighbours": 4, "spins": "parallel", "J_meV": -5.6}, {"pair": "Ti–Ti", "distance_Å": 4.44, "neighbours": 1, "spins": "opposed", "J_meV": -5.4}, {"pair": "Ti–Ti", "distance_Å": 4.86, "neighbours": 4, "spins": "parallel", "J_meV": -3.7}, {"pair": "Ti–Ti", "distance_Å": 5.33, "neighbours": 4, "spins": "opposed", "J_meV": 3.2}, {"pair": "Ti–Ti", "distance_Å": 6.09, "neighbours": 4, "spins": "opposed", "J_meV": -3.2}]}, "ground_state": {"method": "r²SCAN", "program": "dft", "energy_above_hull_meV_per_atom": 36, "magnetic_order": "antiferromagnetic"}, "notes_on_the_results": {"notes": ["In this calculation it is a metal.", "All of one atom's couplings add up to: Ti +85.0 meV. In such a sum each counts as positive where it favours this order. The model fades them out between 12 and 24 Å, and each sum is of the faded ones, though the chief couplings are given whole. In the model, parallel spins lie 10 meV per spin above this order, with the structure held.", "In the model this order is stable against every small turn, so no spiral, canting or other order lies lower. But the DFT code, with all the couplings that its k-mesh gives and none faded out, warned that the order is unstable. So it is doubtful that the order holds, though the model keeps it.", "Moments this small change their size as they turn, which the model leaves out, so the temperatures may be wrong by a factor of two or more. Couplings that oppose this order cancel 46% of those that favour it. The Monte Carlo's figure is sensitive to errors in that share.", "The magnons are from linear spin-wave theory without anisotropy, and long waves travel at 13 km/s in the fastest direction. The long waves' speed in the slowest direction couldn't be settled. But the long waves depend too much on distant couplings for that to be given as a value. The higher magnons would be broadened by the electrons' spin flips. The model holds these small moments at a fixed size, so its magnons may be far off.", "The response is on a k-mesh of 867 points, with a smearing of 0.1 eV.", "A metal's distant couplings converge slowly. In our test on 142 metals of up to 16 atoms, by the force theorem, a k-mesh 1.5 times as fine, with the couplings faded out by 36 Å, changed the mean-field temperature by a median 1%. It changed those stiffnesses and magnon speeds that we would give as values by a median 3%, and one in ten by over 14%, and it reversed the order's stability against small turns in 9 of the metals.", "The remaining notes are on the crystal's structure and ground state.", "The crystal lies 36 meV per atom above another structure of this formula, one from our own calculations in space group I4/mmm."]}, "run_times": {"this_property": ["r²SCAN single point (8 atoms, 98 k-points, spin-polarised, light settings): 17 s on 4 vCPUs (Intel Xeon).", "r²SCAN single point with exchange couplings (8 atoms, 867 k-points, spin-polarised): 22 min on 8 vCPUs (Intel Xeon).", "UppASD, classical Heisenberg Monte Carlo temperature scan with the model's ground state and spin waves (4 spins and 3,180 couplings per cell, supercells of some thousands of spins): 8.6 min on 4 vCPUs (AMD EPYC).", "Together these used 3.5 vCPU-hours."]}}